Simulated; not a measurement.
{"formula": "Ba5Al5Si", "space_group": "P-6m2", "property": "optical response and colour of a metal", "method": {"name": "r²SCAN", "program": "dft", "known_error": "In our tests on 21 metals, its reflectance near 633 nm missed the measured one by 4 percentage points in the median, but by 19 to 28 in copper, TiN and AuAl₂, and in an earlier test by 38 in VN."}, "notes": ["The spectrum is that of independent particles, without local fields or spin–orbit coupling. The free electrons' damping isn't calculated, but taken as 0.1 eV. The transitions between bands are smeared by 0.1 eV, and their lifetimes, which would smooth peaks and dips, are left out.", "A reflectance is a flat surface's at normal incidence, and the colour is that of its mirror reflection in daylight. They and ε are means over polarisations. The film is free-standing and has that mean ε, and the sunlight is AM1.5G. The sphere is far smaller than the wavelength, and a value for a range is a mean over photon energy. The dip is the lowest clear local minimum from 390 to 750 nm, and its place is only rough.", "The lowest plasmon is taken as the first energy at which ε₁ rises through zero with an ε₂ under 2, or under 5 if that zero is sharp. The strongest peak of energy loss can lie far higher. Over 8 eV ε₁ often grazes zero, so the plasmon can be many eV wide, and another zero could have counted. Its energy hasn't been tested against measurement."], "structure": {"cell": {"a": 5.987, "c": 11.119}, "sites": [["Ba", "1a", 0, 0, 0], ["Ba", "2h", "1/3", "2/3", 0.3205], ["Ba", "2i", "2/3", "1/3", 0.1975], ["Al", "2g", 0, 0, 0.3231], ["Al", "3k", 0.8226, 0.1774, 0.5], ["Si", "1c", "1/3", "2/3", 0]], "relaxed_in": "r²SCAN", "starting_structure": "a calculated one from the Open Quantum Materials Database"}, "values": {"unscreened_plasma_energy_of_free_electrons_eV": 2.17, "least_unscreened_plasma_energy_over_polarisations_eV": 1.91, "polarisation_of_plasmon_and_onset": "across c", "lowest_plasmon_eV": 9.97, "interband_onset_eV": null, "reflectance_percent": {"450 nm": 49, "550 nm": 49, "633 nm": 51, "650 nm": 51}, "permittivity_at_633_nm": {"ε1": 2.9, "ε2": 20}, "dip_in_reflectance": {"wavelength_nm": 500, "reflectance_percent": 45}, "interband_ε2": {"0.5 eV": 20, "0.75 eV": 18, "1 eV": 29, "1.25 eV": 26, "1.5 eV": 18, "2 eV": 20, "3 eV": 15, "5 eV": 4.2}, "colour_CIELAB": {"L*": 76, "a*": 4, "b*": 1, "C*": 4}, "sunlight_absorbed_by_an_opaque_piece_percent": 49, "daylight_through_a_10_nm_film_percent": 28, "width_of_hyperbolic_range_eV": 0.0, "absorption_of_a_small_sphere_in_water_um2_per_um3": {"400 to 700 nm": 15, "700 to 1350 nm": 4.9}, "mean_interband_ε2_from_800_to_2500_nm": 22}, "ground_state": {"method": "r²SCAN", "program": "dft", "energy_above_hull_meV_per_atom": 14, "magnetic_order": "none"}, "notes_on_the_results": {"notes": ["The free electrons' plasma energy is 2.17 eV (2.3 across c and 1.9 along c). The plasmon is given for light polarised across c, where the crystal conducts best. That polarisation's ε₁ first rises through zero at 0.36 eV, but with an ε₂ of 34 that is too damped to count as a plasmon. The lowest zero that is sharp, or has little loss, is the plasmon at 9.97 eV.", "Up to 8 eV, the mean ε₂ of the transitions between bands has a local peak of 29 at 1.1 eV. For light polarised across c, the ε₂ of the transitions between bands is already over 1 at 0.3 eV, the lowest energy that is looked at, so no onset is given. A clear window, in which it stays under 1 just above the plasmon, is looked for only where the plasmon lies under 5 eV.", "At 633 nm, depending on the polarisation, it reflects 54% across c and 45% along c, a contrast of 9 points.", "The absorption of a small sphere of it in water has no strong, clear peak between 0.5 and 5 eV, but rises to 124 μm² per μm³ by 5 eV. The sphere's plasmon needs ε₁ near −3.5 and a small ε₂.", "From 2.01 eV to 2.38 eV, ε₁ is negative for one polarisation and positive for another, and that is the widest of several such stretches. But to count as hyperbolic it has to be larger in size than ε₂ in both, and no such range is 0.05 eV wide. Within that stretch it comes nearest at 2.20 eV, where ε is −2.1 + 16i across c and 2.2 + 15i along c."]}, "run_times": {"this_property": ["r²SCAN single point with independent-particle optics (11 atoms, 256 k-points, 153 bands, k·p interpolation between the k-points): 1.9 min on 4 vCPUs (AMD EPYC)."]}}